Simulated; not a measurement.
{"formula": "TiCu2Zn3", "space_group": "P6_3/mmc", "property": "relaxed structure and formation energy", "method": {"name": "r²SCAN", "program": "dft", "known_error": "On alloys and other crystals with few anions or none in our tests, it missed measured formation enthalpies by 0.05 eV per atom and volumes by 1.5% on average. Its competing phases and elements may have used any of our builds. Put on one zero, their energies agreed within 0.13 meV per atom in nine of ten, but about one magnetic run in fifty ended in another state."}, "notes": ["A learned potential took the relaxation's first steps, and DFT finished it. No distortion of lower symmetry was looked for, except any that an order of spins or orbitals brings, so the crystal may be unstable against one.", "The hull is built from a list of measured and predicted phases of these elements, in the same method. Most of those were relaxed by a learned potential and then loosely by DFT, which in a few left the potential's cell as it was.", "In our tests the cohesive energies of 22 transition metals missed by 0.4 eV per atom on average, and a compound carries its elements' errors in proportion.", "The states at the Fermi level are averaged over about 0.1 eV.", "A label such as Zn1 counts that element's sites, in the structure's order.", "The formation energy is relative to ω-Ti (lower in r²SCAN than its usual form), fcc Cu and hcp Zn.", "Our list of phases has no other structure of this formula, so none was compared."], "structure": {"cell": {"a": 4.16, "c": 10.926}, "sites": [["Ti", "2b", 0, 0, 0.25], ["Cu", "4f", "1/3", "2/3", 0.1331], ["Zn", "2a", 0, 0, 0], ["Zn", "4f", "1/3", "2/3", 0.6124]], "relaxed_in": "r²SCAN", "before_relaxation": {"source": "a calculated one from the Alexandria database", "space_group": "P6_3/mmc", "cell": {"a": 4.226, "c": 11.02}, "sites": [["Ti", "2b", 0, 0, 0.25], ["Cu", "4f", "1/3", "2/3", 0.133], ["Zn", "2a", 0, 0, 0], ["Zn", "4f", "1/3", "2/3", 0.6166]]}}, "values": {"formation_energy_eV_per_atom": -0.123, "energy_above_hull_meV_per_atom": 65, "cohesive_energy_eV_per_atom": 2.94, "band_gap_eV": 0.0, "states_at_fermi_level_per_eV_per_atom": 0.42, "unenhanced_sommerfeld_coefficient_mJ_per_K2_per_mol_of_atoms": 0.98, "density_g_per_cm3": 7.53, "volume_Å3_per_atom": 13.64, "magnetic_order": "none", "dimensions_of_bonding": 3, "is_polar": false, "nearest_neighbours_Å": {"Cu–Zn": 2.41, "Zn–Zn": 2.7, "Ti–Cu": 2.72}, "neighbours": {"Ti": "6 Cu at 2.72 Å and 8 Zn (2 at 2.73 and 6 at 2.83 Å)", "Cu": "7 Zn (3 at 2.41, 1 at 2.68 and 3 at 2.81 Å), 1 Cu at 2.55 Å and 3 Ti at 2.72 Å", "Zn1": "6 Zn at 2.70 Å, 2 Ti at 2.73 Å and 6 Cu at 2.81 Å", "Zn2": "4 Cu (3 at 2.41 and 1 at 2.68 Å), 4 Zn (3 at 2.70 and 1 at 3.01 Å) and 3 Ti at 2.83 Å"}, "lowest_mixture_of_other_formulas": [{"formula": "TiZn2", "space_group": "P6_3/mmc", "share_of_atoms": 0.5, "formation_energy_eV_per_atom": -0.29, "structure_is_from": "the Materials Project"}, {"formula": "Cu3Zn", "space_group": "Pm-3m", "share_of_atoms": 0.386, "formation_energy_eV_per_atom": -0.076, "structure_is_by_analogy": true}, {"formula": "Cu5Zn8", "space_group": "I-43m", "share_of_atoms": 0.114, "formation_energy_eV_per_atom": -0.126, "structure_is_from": "the Materials Project"}], "energy_above_that_mixture_meV_per_atom": 65}, "notes_on_the_results": {"notes": ["No lower state came from starting with parallel or opposed spins."]}, "run_times": {"relaxation_and_ground_state": ["The learned potential PET-MAD, first guess at the structure, which DFT may not use (12 atoms): 8 s on 4 vCPUs (AMD EPYC).", "r²SCAN single point, 8 runs (12 atoms): from 13 s (324 k-points, light settings) to 61 s (324 k-points, spin-polarised, light settings) on 4 vCPUs (Intel Xeon), summing to 3.6 min.", "r²SCAN single point, 3 runs (24 atoms, spin-polarised, light settings): from 22 s (162 k-points) to 85 s (200 k-points) on 16 vCPUs (Intel Xeon), summing to 2.5 min.", "r²SCAN relaxation (12 atoms, 324 k-points, 4 steps): 5 s on 16 vCPUs (AMD EPYC).", "r²SCAN single point with band energies (12 atoms, 400 k-points, bands at 128 k-points): 6 s on 16 vCPUs (AMD EPYC).", "Together these used 59 vCPU-minutes."]}}